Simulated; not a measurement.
{"material": "Pm-3m Ti₃AlN(100) on Fd-3m Ti₂C(100)", "family": "joints between two conductors", "design": {"substrate": "Ti2C", "film": "Ti3AlN", "fit": 1}, "method": "One abrupt interface between two stoichiometric slabs in vacuum, at 0 K, with the film strained to the substrate. Indices are on the axes of each space group's standard setting. Each crystal was relaxed beforehand in r²SCAN+rVV10 in VASP. The learned potential PET-MAD ranked its faces and endings, and with D3 chose the arrangement, and but for magnetic metals and some other magnets set the film's thinning and inner displacements and each slab's far face, which DFT holds as they are. r²SCAN+rVV10 in our DFT code (PAW, 480 eV, dipole correction) relaxed up to 6 Å on each side of the interface, and the same atoms of each slab alone, for up to three pairs of endings. The values are those of the pair with the highest work of separation less the cost of its two cuts, which is the potential's less what the bare slabs gain in DFT.", "check_against_measurements": {"summary": "The works were compared with published values for 30 pairs. The 6 pairs of solid elements, whose values rest on estimated surface energies, were 0.27 J/m² off (root mean square), but the 24 of a metal on a carbide, nitride or boride, mostly measured as liquid drops and then raised by 28% (the median by which the solid metals' calculated surface energies exceed their liquids' measured surface tensions), were 1.3 J/m² too high on average, and their differences hardly beat predicting none (1.15 against 1.26 J/m²). The work functions of 41 faces, nearly all of elements, were 0.31 eV off, and 0.11 eV too low on average. Works between other compounds, and the distance, are unchecked. About a fifth of the library was added after this comparison: most of its magnets, ordered alloys and semimetals, every crystal of over 24 atoms, and those with Pr, Nd or a noble gas.", "properties": {"work of separation": {"bar": "missed, with an error in a change of 1.18 J/m², against a bar of 0.45 and 1.44 for predicting no change", "least_change_taken_as_resolved": "1.45 J/m²"}, "contact potential": {"bar": "missed, with an error in a change of 0.41 eV, against a bar of 0.30 and 0.82 for predicting no change", "least_change_taken_as_resolved": "0.45 eV"}}}, "warnings": ["Nothing tests how far the two crystals would react in time, or whether this interface could be grown. Other faces, endings or oxygen contents can give very different values."], "substrate": {"formula": "Ti2C", "space_group": "Fd-3m", "lattice_lengths_A": [8.612, 8.612, 8.612], "face": "(100)", "cells_in_the_ending": 1, "outer_planes_before_relaxing": "Ti₄C₂, Ti₄C₂ at 2.2 Å", "on_the_relaxed_bare_face": "each element's outermost atom lies at a depth of 0.0 Å for C and 0.2 Å for Ti", "bare_work_function_eV": 3.85}, "film": {"formula": "Ti3AlN", "space_group": "Pm-3m", "lattice_lengths_A": [4.11, 4.11, 4.11], "face": "(100)", "cells_in_the_ending": 1, "outer_planes_before_relaxing": "Ti₂N, TiAl at 2.1 Å", "on_the_relaxed_bare_face": "each element's outermost atom lies at a depth of 0.0 Å for N, 0.3 Å for Ti and 2.1 Å for Al", "note": "The lattice lengths are the unstrained crystal's, and the bare levels the strained film's.", "bare_work_function_eV": 3.9}, "fit": "2 cells of Ti₃AlN(100) on 1 of Ti₂C(100), with [01-1] along [011], in 37.1 Å² and 66 atoms; the film is strained by +4.8% and +4.8% in the plane and −3.7% along its normal", "values": {"work_of_separation_J_per_m2": 4.46, "shortest_distance_across_A": 2.0, "contact_potential_eV": 0.04}, "standard_errors": {}, "definitions": {"work_of_separation_J_per_m2": "The energy to part the interface into two relaxed slabs, with the film still strained.", "shortest_distance_across_A": "The shortest distance between an atom of the substrate and one of the film.", "contact_potential_eV": "The film's work function less the substrate's, on the bare faces that join."}, "search": ["the learned potential PET-MAD, with D3's dispersion, relaxed 32 placings of 2 pairs of endings, and has a work of separation of 5.19 J/m² for this one", "Ti₂C ends, before relaxing and in one cell of its face, in Ti₄C₂, Ti₄C₂ at 2.2 Å", "Ti₃AlN ends, before relaxing and in one cell of its face, in Ti₂N, TiAl at 2.1 Å"], "other_endings": ["in the same DFT with Ti₃AlN ending in TiAl, Ti₂N at 2.1 Å, which ranks 0.54 J/m² behind: contact potential −0.14 eV and work of separation 3.89 J/m², with a bare work function of 3.72 eV for Ti₃AlN and Al–C nearest across (its joined cell's furthest atom, of C, moved 0.09 Å)"], "bonding": "shortest distance across 2.00 Å (N–Ti, the film's atom first); contacts within 1.17 times their covalent radii and 0.7 Å of both atoms' shortest: N–Ti 5.4 per nm² at 2.00–2.07 Å, Ti–C 5.4 per nm² at 2.10 Å, Ti–Ti 10.8 per nm² at 3.07–3.14 Å", "structure": {"cell_A": [[6.089, 0.0, 0.0], [0.0, 6.089, 0.0], [0.0, 0.0, 35.84]], "symbols": "Ti Ti C C Ti Ti Ti Ti C C Ti Ti Ti Ti C C Ti Ti Ti Ti C C Ti Ti Ti Ti C C Ti Ti Ti Ti C C Ti Ti Ti Al Ti Ti N Ti Al Ti Ti N Ti Al Ti Ti N Ti Al Ti Ti N Ti Al Ti Ti N Ti Al Ti Ti N", "substrate_atoms": 36, "positions_from_the_learned_potential_A": [[6.09, 1.42, 6.86], [0.0, 4.67, 6.86], [4.57, 6.09, 6.63], [1.51, 6.09, 6.63], [3.04, 4.66, 6.78], [3.04, 1.43, 6.78], [1.58, 6.09, 8.84], [4.51, 0.0, 8.84], [3.04, 1.51, 8.84], [3.04, 4.58, 8.84], [4.49, 3.05, 8.85], [1.6, 3.04, 8.85], [3.04, 4.5, 10.93], [3.04, 1.6, 10.93], [1.52, 3.04, 10.96], [4.57, 3.04, 10.95], [6.09, 1.59, 11.0], [0.0, 4.5, 11.0], [4.64, 3.05, 13.05], [1.45, 3.05, 13.06], [0.0, 4.57, 13.09], [6.09, 1.52, 13.09], [1.45, 0.0, 13.11], [4.64, 0.0, 13.11], [0.0, 1.45, 15.18], [0.01, 4.65, 15.18], [4.57, 6.09, 15.19], [1.52, 0.0, 15.21], [3.04, 4.65, 15.23], [3.04, 1.45, 15.23], [1.63, 0.0, 17.37], [4.5, 0.0, 17.27], [3.06, 1.54, 17.31], [3.05, 4.55, 17.31], [4.5, 3.05, 17.41], [1.58, 3.04, 17.27], [4.57, 3.04, 29.21], [4.57, 0.0, 29.1], [0.01, 4.57, 27.25], [3.05, 4.57, 27.25], [4.57, 3.05, 27.3], [4.57, 3.05, 25.32], [4.58, 0.0, 25.3], [0.01, 4.57, 23.35], [3.05, 4.57, 23.33], [4.58, 3.05, 23.35], [4.59, 3.05, 21.4], [4.58, 0.0, 21.36], [0.02, 4.56, 19.41], [3.05, 4.57, 19.39], [4.59, 3.05, 19.4], [1.53, 6.09, 29.21], [1.53, 3.05, 29.1], [3.05, 1.52, 27.25], [0.0, 1.52, 27.25], [1.53, 0.0, 27.3], [1.53, 0.0, 25.32], [1.53, 3.05, 25.3], [3.05, 1.52, 23.33], [0.01, 1.52, 23.34], [1.53, 0.01, 23.35], [1.51, 0.0, 21.4], [1.53, 3.05, 21.37], [3.05, 1.53, 19.4], [0.01, 1.53, 19.41], [1.52, 0.0, 19.41]], "relaxed_positions_A": [[6.09, 1.42, 6.86], [0.0, 4.67, 6.86], [4.57, 6.09, 6.63], [1.51, 6.09, 6.63], [3.04, 4.66, 6.78], [3.04, 1.43, 6.78], [1.58, 6.09, 8.84], [4.51, 0.0, 8.84], [3.04, 1.51, 8.84], [3.04, 4.58, 8.84], [4.49, 3.05, 8.85], [1.6, 3.04, 8.85], [3.04, 4.5, 10.93], [3.04, 1.6, 10.93], [1.52, 3.04, 10.96], [4.57, 3.04, 10.95], [6.09, 1.59, 11.0], [0.0, 4.5, 11.0], [4.65, 3.05, 13.05], [1.44, 3.05, 13.05], [0.0, 4.57, 13.1], [6.09, 1.52, 13.1], [1.45, 0.0, 13.13], [4.65, 0.0, 13.13], [0.01, 1.45, 15.19], [0.01, 4.64, 15.19], [4.57, 6.09, 15.22], [1.52, 0.0, 15.23], [3.04, 4.65, 15.27], [3.04, 1.44, 15.27], [1.61, 0.0, 17.4], [4.5, 0.0, 17.3], [3.06, 1.54, 17.34], [3.06, 4.55, 17.34], [4.51, 3.05, 17.47], [1.58, 3.05, 17.36], [4.56, 3.04, 29.31], [4.56, 0.0, 29.2], [-0.01, 4.57, 27.35], [3.04, 4.57, 27.35], [4.56, 3.05, 27.4], [4.56, 3.05, 25.41], [4.56, 0.0, 25.4], [-0.01, 4.57, 23.42], [3.04, 4.57, 23.44], [4.56, 3.05, 23.44], [4.53, 3.05, 21.47], [4.56, 0.0, 21.44], [0.01, 4.56, 19.52], [3.04, 4.57, 19.44], [4.58, 3.05, 19.48], [1.51, 6.09, 29.31], [1.52, 3.05, 29.2], [3.04, 1.52, 27.35], [-0.01, 1.53, 27.35], [1.52, 0.0, 27.4], [1.51, 0.0, 25.41], [1.52, 3.05, 25.4], [3.04, 1.52, 23.44], [-0.01, 1.53, 23.42], [1.52, 0.0, 23.44], [1.55, 0.0, 21.47], [1.52, 3.05, 21.45], [3.03, 1.53, 19.44], [0.01, 1.53, 19.52], [1.49, 0.0, 19.47]], "largest_force_eV_per_A": 0.033}, "run_times": ["structure search with the learned potential PET-MAD and D3 (66 atoms): 202 s on 16 vCPUs (AMD EPYC).", "r²SCAN+rVV10 relaxation of a slab in our DFT code, 5 runs (30 to 66 atoms): 63 to 122 s each on 16 vCPUs (AMD EPYC, Intel Xeon).", "r²SCAN+rVV10 single point of a slab in our DFT code, 5 runs (30 to 66 atoms): 24 to 122 s each on 16 vCPUs (AMD EPYC)."]}